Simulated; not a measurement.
{"formula": "YPdAl3", "space_group": "Pnma", "property": "relaxed structure and formation energy", "method": {"name": "r²SCAN", "program": "dft", "known_error": "On alloys and other crystals with few anions or none in our tests, it missed measured formation enthalpies by 0.05 eV per atom and volumes by 1.5% on average. Its competing phases and elements may have used any of our builds. Put on one zero, their energies agreed within 0.13 meV per atom in nine of ten, but about one magnetic run in fifty ended in another state."}, "notes": ["A learned potential took the relaxation's first steps, and DFT finished it. No distortion of lower symmetry was looked for, except any that an order of spins or orbitals brings, so the crystal may be unstable against one.", "The hull is built from a list of measured and predicted phases of these elements, in the same method. Most of those were relaxed by a learned potential and then loosely by DFT, which in a few left the potential's cell as it was.", "In our tests the cohesive energies of 22 transition metals missed by 0.4 eV per atom on average, and a compound carries its elements' errors in proportion.", "The states at the Fermi level are averaged over about 0.1 eV.", "A label such as Al1 counts that element's sites, in the structure's order.", "The formation energy is relative to hcp Y (ferromagnetic in r²SCAN, unlike the real metal; the moments lower that metal by about 40 meV per Y atom), fcc Pd (ferromagnetic in r²SCAN, unlike the real metal; the moments lower that metal by about 10 meV per Pd atom) and fcc Al.", "Our list of phases has no other structure of this formula, so none was compared."], "values": {"formation_energy_eV_per_atom": -0.713, "energy_above_hull_meV_per_atom": 43, "cohesive_energy_eV_per_atom": 4.51, "band_gap_eV": 0.0, "states_at_fermi_level_per_eV_per_atom": 0.36, "unenhanced_sommerfeld_coefficient_mJ_per_K2_per_mol_of_atoms": 0.85, "density_g_per_cm3": 4.89, "volume_Å3_per_atom": 18.77, "magnetic_order": "none", "dimensions_of_bonding": 3, "is_polar": false, "nearest_neighbours_Å": {"Pd–Al": 2.43, "Y–Al": 3.07}, "neighbours": {"Y": "11 Al at 3.07 to 3.68 Å, 2 Pd at 3.19 Å and 2 Y at 3.72 Å", "Pd": "7 Al at 2.43 to 2.60 Å and 2 Y at 3.19 Å", "Al1": "3 Pd (1 at 2.53 and 2 at 2.57 Å), 6 Al at 2.70 to 3.06 Å and 3 Y (2 at 3.07 and 1 at 3.32 Å)", "Al2": "2 Pd at 2.60 Å, 6 Al at 2.70 to 3.02 Å and 4 Y (2 at 3.08, 1 at 3.49 and 1 at 3.68 Å)", "Al3": "2 Pd at 2.43 and 2.46 Å (155° apart), 6 Al (2 at 2.97, 2 at 3.02 and 2 at 3.06 Å) and 4 Y (2 at 3.22, 1 at 3.27 and 1 at 3.48 Å) [distorted cuboctahedron]"}, "lowest_mixture_of_other_formulas": [{"formula": "Y3Pd2Al7", "space_group": "R-3m", "share_of_atoms": 0.626, "formation_energy_eV_per_atom": -0.747, "structure_is_from": "Alexandria"}, {"formula": "Y4Pd9Al24", "space_group": "P-1", "share_of_atoms": 0.322, "formation_energy_eV_per_atom": -0.752, "structure_is_by_analogy": true}, {"formula": "YPd2Al3", "space_group": "P6/mmm", "share_of_atoms": 0.052, "formation_energy_eV_per_atom": -0.902, "structure_is_by_analogy": true}], "energy_above_that_mixture_meV_per_atom": 43}, "structure": {"cell": {"a": 8.307, "b": 4.167, "c": 10.842}, "sites": [["Y", "4c", 0.1851, 0.25, 0.0112], ["Pd", "4c", 0.1043, 0.25, 0.3581], ["Al", "4c", 0.0626, 0.25, 0.5892], ["Al", "4c", 0.3576, 0.25, 0.7175], ["Al", "4c", 0.3874, 0.25, 0.2921]], "relaxed_in": "r²SCAN", "before_relaxation": {"source": "a calculated one from the Alexandria database", "space_group": "Pnma", "cell": {"a": 8.351, "b": 4.189, "c": 10.882}, "sites": [["Y", "4c", 0.1856, 0.25, 0.0127], ["Pd", "4c", 0.1026, 0.25, 0.3568], ["Al", "4c", 0.0636, 0.25, 0.589], ["Al", "4c", 0.3577, 0.25, 0.7169], ["Al", "4c", 0.388, 0.25, 0.2964]]}}, "notes_on_the_results": {"notes": ["The relaxed crystal is itself among the listed phases, one built by analogy with a form of YNiAl₃.", "No lower state came from starting with parallel or opposed spins."]}, "run_times": {"relaxation_and_ground_state": ["The learned potential PET-MAD, first guess at the structure, which DFT may not use (20 atoms): 9 s on 4 vCPUs (AMD EPYC).", "r²SCAN single point, 3 runs (20 atoms): from 14 s (108 k-points, light settings) to 24 s (36 k-points, spin-polarised) on 4 vCPUs (AMD EPYC), summing to 57 s.", "r²SCAN single point, 10 runs: from 8 s (20 atoms, 150 k-points, light settings) to 34 s (40 atoms, 75 k-points, spin-polarised, light settings) on 16 vCPUs (AMD EPYC), summing to 2.6 min.", "r²SCAN relaxation (20 atoms, 120 k-points, 5 steps): 13 s on 16 vCPUs (AMD EPYC).", "r²SCAN single point with band energies (20 atoms, 120 k-points, bands at 113 k-points): 19 s on 16 vCPUs (AMD EPYC).", "Together these used 55 vCPU-minutes."]}}